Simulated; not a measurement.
{"formula": "CeIr3", "space_group": "R-3m", "property": "orbital make-up of the electronic states", "method": {"name": "r²SCAN, with Löwdin's projections of the states", "program": "our DFT code", "known_error": "In our tests on 61 crystals, our DFT code and VASP agreed within 0.05 eV on a centre and 1 point on a share nine times in ten, but another choice of orbitals often changes a share by 10 to 60% of itself, and typically moves a centre by 0.1 eV, or by 0.3 for an early metal's d and 0.7 for a metal's p."}, "notes": ["Our DFT code projects the states on free atoms' orbitals, made orthogonal by Löwdin's method, and our own script averages over energy, so counts and shares are approximate.", "A shell's centre is the mean energy of the middle 80% of its filled states, over all its element's atoms, and its marks are the means around their 10% and 90% points. Its count includes its share of the bonds, so a formally empty shell has one too.", "Energies are from the Fermi level, and states are counted down to −12 eV, or −17 for Ce 5d. A shell may have gaps between its marks, so its centre is a mean and needn't be a level. Weight in a distant band can pull a mark far out, and the centre too.", "Densities of states are of both spins, and are converged to about 5%, except beside narrow peaks and in dips. Those at the Fermi level are averaged over about 0.1 eV, so beside a steep edge they take in its tail.", "The rest of the states lies in shells that aren't named, such as most elements' outer s, or in no orbital, as between the atoms. Most metals' empty p shells aren't projected on, so their neighbours' counts and shares take in part of that weight.", "The d shell of Ce is wide enough to take in part of the neighbours' states, so its weight in the filled states and at the Fermi level can be too high.", "These states are calculated without spin–orbit coupling, which would split Ce 4f and Ir 5d.", "The remaining notes are on the crystal's structure and ground state.", "r²SCAN leaves the 4f electron of trivalent Ce at the Fermi level, which can make an insulator a metal. A partly filled 4f shell has several states in r²SCAN, and a calculation can end in one that is up to 0.1 eV per atom above the lowest."], "caution": "The crystal's structure or ground state is in some doubt; see the notes after the results.", "structure": {"cell": {"a": 5.291, "c": 26.413}, "sites": [["Ce", "3a", 0, 0, 0], ["Ce", "6c", 0, 0, 0.1384], ["Ir", "3b", 0, 0, 0.5], ["Ir", "6c", 0, 0, 0.3333], ["Ir", "18h", 0.1663, 0.8337, 0.2511]], "relaxed_in": "r²SCAN", "starting_structure": "a measured one from the Crystallography Open Database"}, "values": {"filled_shells": {"Ce 5d": {"electrons_per_atom": 2.4, "centre_eV": -3.04, "lower_mark_eV": -5.8, "upper_mark_eV": -0.7}, "Ce 4f": {"electrons_per_atom": 1.1, "centre_eV": -0.98, "lower_mark_eV": -3.3, "upper_mark_eV": -0.1}, "Ir 5d": {"electrons_per_atom": 7.8, "centre_eV": -3.15, "lower_mark_eV": -5.6, "upper_mark_eV": -0.7}}, "states_at_the_fermi_level_per_eV_per_atom": 0.76, "mean_states_per_eV_per_atom_in_ranges_from_the_fermi_level": {"−1.5 to 0 eV": 1.23, "−0.3 to 0 eV": 1.02, "0 to 0.3 eV": 1.23, "0 to 1.5 eV": 2.7}, "shares_at_the_fermi_level_percent": {"Ir 5d": 54, "Ce 4f": 29, "Ce 5d": 10, "the rest": 7}, "states_at_the_fermi_level_per_eV_per_atom_of_its_element": {"Ce 5d": 0.31, "Ce 4f": 0.87, "Ir 5d": 0.54}}, "ground_state": {"method": "r²SCAN", "program": "our DFT code", "energy_above_hull_meV_per_atom": 0, "magnetic_order": "ferromagnetic", "kind_of_order_is_decided_in_this_method": false}, "notes_on_the_results": {"notes": ["Within 1.5 eV of the Fermi level the density of states, per eV and atom and averaged over about 0.1 eV, is highest (5.35) at +0.75 eV. It stays above half of that from +0.43 to +1.03 eV. Within 1.5 eV of the Fermi level it is lowest (0.76) at the Fermi level.", "The remaining notes are on the crystal's structure and ground state.", "The magnetic order is undecided, since the lowest states are too close to rank with confidence. DFT often gives a metal weak moments that the real one lacks, so this one's may not be real."]}, "run_times": {"this_property": ["Our DFT code, r²SCAN single point with density of states (12 atoms, 8×8×8 k-mesh, 15×15×15 k-mesh for the density of states, spin-polarised): 2.1 min on 16 vCPUs (AMD EPYC)."]}}